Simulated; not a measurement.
{"formula": "Mg2NF", "space_group": "I4_1/amd", "property": "point defect", "of": {"defect": "interstitial H"}, "method": {"name": "DD-RSH-CAM supercell at one k-point, with the atoms held where r²SCAN left them after a search in PBEsol, and corrected for its size", "program": "VASP 6.6.1, with our DFT code for the band gap and the permittivities, and pydefect 0.10.1 for the correction", "known_error": "Hydrogen's levels were 0.13 eV from measured ones on average in eight semiconductors, though in wide gaps it came out deep where a shallow state is also seen."}, "notes": ["Charges from +1 to −1 were calculated, in a supercell of 72 atoms whose images lie 10.1 Å apart. There, at one mean-value k-point, away from Γ, VASP relaxed ten defect structures with PBEsol, and then, with r²SCAN, the best at each charge that the defect held. A relaxation stops, often at its first step in the second functional, once it is predicted to gain under 4 meV more in the first or 8 meV in the second, and that gain is counted. One that runs out of steps may have up to 50 meV left. The size correction (after Kumagai and Oba) uses a static permittivity of 9.0 to 12.5 by axis.", "Only its likeliest places were calculated, so a lower one may have been missed. Only the nearest neighbours are listed, so longer bonds may be left out.", "In our tests on seven alkali halides, DD-RSH-CAM's gap was within 0.45 eV of the measured one in five, and 0.8 and 1.3 eV too wide in the two fluorides. So this gap may be too wide, and levels may lie nearer one edge or both than is given.", "The remaining notes are on the crystal's structure and ground state.", "The gap in r²SCAN is typically 20 to 30% too narrow, by our tests."], "values": {"host_band_gap_eV": 4.88, "stable_charges": [1, -1], "transition_levels": [{"charges": "+1/-1", "above_valence_band_eV": 3.46, "below_conduction_band_eV": 1.42}]}, "structure": {"origin_choice": 2, "cell": {"a": 4.173, "c": 10.054}, "sites": [["Mg", "8e", 0, 0.25, 0.0874], ["N", "4a", 0, 0.75, 0.125], ["F", "4b", 0, 0.25, 0.375]], "relaxed_in": "r²SCAN", "starting_structure": "a calculated one from the Materials Project"}, "ground_state": {"method": "r²SCAN", "program": "our DFT code", "energy_above_hull_meV_per_atom": 4, "magnetic_order": "none"}, "notes_on_the_results": {"notes": ["VASP then ran DD-RSH-CAM on three of the defect's structures and on the perfect cell, with the atoms held. Those are the states that were stable in r²SCAN or might become so, and the hybrid hasn't tested any other charge. The valence-band top is the perfect cell's highest level, moved by r²SCAN's step from its k-point to the true top, and the gap of 4.9 eV is DD-RSH-CAM's by our DFT code. DD-RSH-CAM's share of exact exchange falls from 100% at short range to 29% at long range, which is the inverse of the crystal's electronic permittivity, and is half way between at 0.4 Å.", "As the Fermi level rises through the gap, the defect's charge goes from +1 to −1. (+1/−1) lies 3.46 eV above the valence-band top and 1.42 eV below the conduction-band bottom. It takes more than one electron at once (negative U), and there the charge 0 lies 1.38 eV higher by a hydrogen-like estimate.", "Counting from the valence-band top, the study from r²SCAN's energies, in HSE06's gap of 3.6 eV, has (+1/−1) at 2.52 eV. That puts (+1/−1) 1.08 eV below HSE06's conduction-band bottom.", "At a charge of +1, it has 1 N at 1.01 Å. At a charge of −1, it has 4 Mg at 1.92 to 2.31 Å and 2 F at 2.20 to 2.29 Å, and 2 F atoms have moved 0.6 to 0.8 Å away from it."]}, "run_times": {"this_property": ["Our DFT code, r²SCAN DFPT permittivity and Born charges with their ground state (8 atoms, 200 k-points, further k-points of its own for the field's response): 22 s on 4 vCPUs (AMD EPYC).", "Our DFT code, RPA@r²SCAN dielectric matrix at one q-point with its ground state (8 atoms, 9 k-points, 786 empty bands, 150 eV screening cutoff): 10 s on 4 vCPUs (AMD EPYC).", "Our DFT code, DD-RSH-CAM single point (8 atoms, 147 k-points): 16 s on 16 vCPUs (AMD EPYC).", "Our DFT code, DD-RSH-CAM's screened stand-in single point with band energies (8 atoms, 147 k-points, bands at 2 k-points): 30 s on 16 vCPUs (AMD EPYC).", "Our DFT code, r²SCAN single point (8 atoms, 128 k-points): 5 s on 4 vCPUs (AMD EPYC).", "Our DFT code, HSE06 single point with band energies (8 atoms, 147 k-points, bands at 2 k-points): 20 s on 16 vCPUs (AMD EPYC).", "Our DFT code, r²SCAN single point with band energies (8 atoms, 243 k-points, bands at 4 k-points): 4 s on 4 vCPUs (AMD EPYC).", "Our DFT code, r²SCAN DFPT Γ-point phonons, permittivity and Born charges with their ground state (8 atoms, 200 k-points, further k-points of its own for the field's response): 12 s on 16 vCPUs (AMD EPYC).", "pydefect, finite-size charge corrections, 12 runs: 2 to 4 s each on 4 vCPUs, summing to 33 s.", "Its runs, timed or not, include those on the perfect crystal, and the semilocal search for the defect's structures."]}}